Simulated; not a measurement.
{"material": "amorphous SiO₂/largely crystalline HfO₂ with an oxide layer of 50% Be and 50% Mg", "family": "dipole layers between amorphous silica and largely crystalline hafnia", "design": {"dopant": "Mg", "codopant": "Be", "share": 50}, "added_cations_1e14_per_cm2": {"Be": 3.63, "Mg": 3.63}, "method": "Learned potentials made this structure. NEP89 quenched the two films, and PET-MAD relaxed them, and then, with every mass set to 25 u, melted the middle of the stack at 5000 K, held it at 3200 K for 4.5 ps, cooled it to 1400 K in 9 ps and then to 100 K, and relaxed it. r²SCAN at 500 eV (PAW, Γ point, dipole correction) then relaxed it for up to 12 steps, towards 0.12 eV/Å. Atoms tagged 0 stayed where the potentials put them, and those tagged 2 moved as one body. The undoped stacks' and crystalline oxides' values were calculated beforehand in the DFT code, with the same PAW files. A threshold shift is the vacuum step of a blank, which is the same stack with a layer of HfO₂, less this stack's.", "check_against_measurements": "This method missed its check: for six elements, differences between mean shifts were 0.32 V off, where 0.25 was allowed and predicting no change gives 0.44. That supports a large change's direction, and not its size. The other quantities are unchecked. No measured shift was compared for Be.", "limits": "There is no silicon channel, gate metal or fixed charge, and the layer was put at the interface by hand. The potentials have no explicit long-range electrostatics. PET-MAD's energies favour large dipoles more than r²SCAN's do, so it probably exaggerates differences between layers. The slab's free faces can set its gap. The melt's height is fixed by an assumed volume for each oxide, which the added thickness mostly repeats.", "note": "This is one small glass. Its step scatters from glass to glass by 0.6 to 1.2 V, depending on the layer, so only the mean of many is a prediction. A state's shares are as the DFT code divides it among the atoms, and another division would give other shares.", "zero_of_the_shifts": "The blank only adds HfO₂ to HfO₂, which should shift nothing, yet its vacuum step lies 0.26 ± 0.05 V from that of the stack with no layer, for an unknown cause. So the zero of these shifts is unsure by about that much, and those from the blank were mostly more negative than the measured ones. This layer's mean shift is negative from the blank and positive from the stack with no layer, so the calculation doesn't show which way it moves a threshold.", "threshold_shift_of_all_cells_V": {"mean": -0.134, "standard_error": 0.073, "cells": 125, "mean_from_the_stack_with_no_layer": 0.137}, "r2SCAN": {"vacuum_step_hafnia_less_silica_eV": -2.361, "slab_gap_eV": 3.755, "highest_filled_state_shares": {"O": 0.94, "Si": 0.03, "Hf": 0.0, "Be": 0.0, "Mg": 0.02}, "lowest_empty_state_shares": {"O": 0.4, "Si": 0.0, "Hf": 0.6, "Be": 0.0, "Mg": 0.0}, "threshold_shift_V": 0.717, "largest_force_left_eV_per_angstrom": 0.549, "dopants": {"Be": {"effective_coordination_number": 3.23, "oxygen_bond_angstrom": 1.594, "share_of_its_oxygens_on_Si": 0.69, "share_of_its_oxygens_on_Hf": 0.46}, "Mg": {"effective_coordination_number": 4.4, "oxygen_bond_angstrom": 2.049, "share_of_its_oxygens_on_Si": 0.58, "share_of_its_oxygens_on_Hf": 0.58}}, "Si_O_Si_bridges": 40, "oxygens_on_one_Si": 16, "O_O_bonds": 0}, "structure_from_the_learned_potentials": {"cell_angstrom": [10.5, 10.5, 28.0], "elements": "O O O O O O Si Si Si O O O Si O Si Si Si Si O O O O O Si O O O Si O O Si O O O Si O O O Si O O Si O O O O O Si Si O Si O O O O O Si O O Si O Si O Si Si Si O O Si O O O O Hf Hf O Hf Hf O O Hf O O O Hf O O O O O O O Hf O Hf O O O O O Hf Hf O O O Hf Hf Hf O Hf O Hf O O O Hf O Hf O O O O O Hf O O O O O Hf O O Hf O Hf O O O Hf O O Hf Hf O O Be O O O Be O Mg O Mg Mg Mg Be Be O O", "tags": "1100110000001101000110000111010110110110110000010000101110000101010101111222211212222121212221212122212221121111211212122121111222121111111122121111111111111111", "positions_angstrom": [[7.002, 6.147, 12.896], [3.478, 5.554, 10.7], [2.245, 6.961, 6.059], [9.739, 0.756, 5.272], [3.69, 0.581, 9.735], [8.902, 0.2, 10.711], [4.377, 3.445, 6.84], [8.325, 4.834, 6.62], [2.793, 5.748, 6.987], [3.972, 4.904, 6.208], [1.731, 2.239, 8.91], [9.006, 8.667, 5.6], [6.814, 7.818, 12.902], [3.736, 10.226, 12.729], [6.05, 4.673, 8.848], [7.543, 10.191, 11.358], [5.438, 9.182, 6.676], [8.047, 7.608, 6.397], [8.058, 1.578, 7.043], [3.377, 2.896, 10.975], [4.091, 8.121, 10.57], [2.16, 9.079, 7.809], [0.265, 2.458, 6.849], [9.608, 6.411, 8.631], [4.755, 3.789, 8.4], [6.93, 3.948, 9.926], [9.165, 4.323, 12.131], [2.542, 1.688, 10.226], [3.973, 8.956, 6.001], [8.736, 0.254, 14.991], [6.451, 1.424, 6.921], [7.213, 0.38, 12.808], [0.719, 3.199, 13.695], [10.213, 9.863, 7.479], [9.624, 3.524, 13.478], [2.739, 4.618, 12.898], [1.187, 9.284, 5.402], [5.636, 6.176, 9.409], [3.533, 0.612, 14.154], [9.506, 5.06, 7.733], [9.62, 6.214, 10.226], [2.277, 3.63, 14.072], [5.422, 9.258, 8.32], [1.712, 4.614, 7.459], [3.032, 2.526, 6.726], [6.487, 8.022, 6.27], [5.645, 2.652, 6.208], [4.128, 6.678, 9.724], [9.346, 2.083, 6.183], [3.34, 6.514, 8.3], [2.411, 8.58, 6.274], [6.914, 4.845, 7.467], [9.176, 6.854, 18.679], [8.411, 7.38, 8.006], [0.579, 9.303, 10.023], [7.547, 8.548, 11.663], [3.763, 4.304, 11.686], [0.404, 7.352, 8.403], [8.251, 6.157, 5.684], [1.647, 2.975, 7.481], [6.047, 0.08, 6.117], [3.887, 8.662, 12.164], [5.942, 1.275, 8.454], [7.952, 1.214, 13.961], [10.173, 9.781, 5.858], [5.213, 0.103, 9.29], [8.738, 3.546, 5.699], [6.124, 10.385, 10.592], [0.667, 8.96, 8.423], [5.257, 4.396, 12.387], [2.443, 7.987, 12.484], [2.003, 0.207, 14.755], [7.083, 2.381, 14.587], [2.009, 4.319, 21.196], [9.006, 4.312, 21.202], [0.257, 0.177, 20.904], [0.262, 6.902, 22.297], [5.563, 4.996, 17.09], [4.046, 6.248, 17.557], [7.26, 5.428, 20.917], [0.104, 2.828, 18.543], [7.26, 0.179, 20.911], [5.511, 5.758, 22.728], [0.241, 2.899, 20.713], [3.758, 1.649, 22.297], [0.201, 4.482, 17.282], [2.007, 0.509, 22.714], [0.932, 1.639, 17.247], [5.506, 2.947, 22.681], [3.35, 0.891, 17.847], [2.017, 8.202, 22.66], [3.776, 8.151, 20.708], [0.253, 1.65, 22.296], [8.859, 4.336, 14.678], [3.767, 6.904, 22.296], [7.233, 9.238, 16.943], [9.013, 8.199, 22.674], [9.258, 1.957, 13.224], [2.013, 5.762, 22.72], [2.0, 2.949, 22.663], [5.512, 9.564, 21.192], [0.18, 8.211, 18.605], [9.009, 0.504, 22.722], [3.761, 0.179, 20.902], [5.517, 8.2, 22.672], [7.39, 2.632, 18.636], [7.33, 8.143, 18.623], [5.512, 4.313, 21.204], [7.706, 8.136, 14.225], [1.879, 10.47, 16.799], [2.109, 3.787, 18.989], [4.052, 2.501, 18.628], [5.503, 0.504, 22.719], [5.427, 8.926, 18.946], [9.237, 6.896, 15.956], [7.256, 1.65, 22.304], [3.467, 9.044, 16.866], [9.008, 9.563, 21.194], [3.112, 2.227, 13.859], [9.015, 5.757, 22.726], [3.766, 2.9, 20.715], [10.104, 6.691, 12.718], [3.764, 5.426, 20.912], [0.625, 8.146, 11.81], [1.675, 6.821, 18.188], [7.447, 3.856, 16.921], [5.816, 1.481, 18.228], [8.999, 2.947, 22.679], [7.254, 2.897, 20.718], [2.01, 9.568, 21.188], [8.912, 4.155, 19.092], [0.258, 5.425, 20.911], [3.526, 8.015, 18.476], [1.918, 9.322, 19.031], [8.756, 8.979, 15.776], [9.016, 1.622, 18.514], [1.323, 1.131, 11.196], [6.906, 6.389, 17.681], [2.251, 5.009, 17.316], [5.631, 4.044, 19.028], [0.256, 8.15, 20.711], [7.264, 6.904, 22.303], [8.898, 5.445, 17.326], [7.266, 8.148, 20.713], [0.074, 9.796, 12.531], [7.336, 3.725, 15.251], [2.213, 4.509, 15.397], [6.066, 4.884, 15.08], [3.947, 3.709, 17.074], [9.705, 5.68, 11.614], [4.683, 0.441, 15.202], [0.776, 1.017, 13.221], [8.975, 9.305, 19.129], [8.761, 6.314, 14.144], [7.163, 4.519, 11.624], [5.128, 10.415, 17.03], [10.456, 0.088, 10.924], [5.829, 5.202, 13.603], [5.202, 8.061, 12.957], [0.132, 9.232, 16.819]]}, "structure_after_r2SCAN": {"cell_angstrom": [10.5, 10.5, 28.0], "elements": "O O O O O O Si Si Si O O O Si O Si Si Si Si O O O O O Si O O O Si O O Si O O O Si O O O Si O O Si O O O O O Si Si O Si O O O O O Si O O Si O Si O Si Si Si O O Si O O O O Hf Hf O Hf Hf O O Hf O O O Hf O O O O O O O Hf O Hf O O O O O Hf Hf O O O Hf Hf Hf O Hf O Hf O O O Hf O Hf O O O O O Hf O O O O O Hf O O Hf O Hf O O O Hf O O Hf Hf O O Be O O O Be O Mg O Mg Mg Mg Be Be O O", "tags": "1100110000001101000110000111010110110110110000010000101110000101010101111222211212222121212221212122212221121111211212122121111222121111111122121111111111111111", "positions_angstrom": [[6.908, 5.928, 12.868], [3.434, 5.433, 10.606], [2.245, 6.961, 6.059], [9.739, 0.756, 5.272], [3.626, 0.479, 9.654], [8.813, -0.017, 10.594], [4.377, 3.445, 6.84], [8.325, 4.834, 6.62], [2.793, 5.748, 6.987], [3.972, 4.904, 6.208], [1.731, 2.239, 8.91], [9.006, 8.667, 5.6], [6.709, 7.576, 12.755], [3.654, 10.015, 12.604], [6.05, 4.673, 8.848], [7.466, 9.927, 11.224], [5.438, 9.182, 6.676], [8.047, 7.608, 6.397], [8.058, 1.578, 7.043], [3.368, 2.712, 10.905], [4.022, 8.019, 10.528], [2.16, 9.079, 7.809], [0.265, 2.458, 6.849], [9.608, 6.411, 8.631], [4.755, 3.789, 8.4], [6.901, 3.926, 9.942], [9.04, 4.034, 12.1], [2.474, 1.55, 10.18], [3.973, 8.956, 6.001], [8.055, 0.216, 15.182], [6.451, 1.424, 6.921], [7.212, -0.008, 12.734], [0.586, 2.95, 13.593], [10.213, 9.863, 7.479], [9.49, 3.258, 13.461], [2.531, 4.388, 12.68], [1.187, 9.284, 5.402], [5.638, 6.164, 9.402], [3.392, 0.359, 14.02], [9.506, 5.06, 7.733], [9.676, 6.204, 10.252], [2.142, 3.385, 13.856], [5.422, 9.258, 8.32], [1.712, 4.614, 7.459], [3.032, 2.526, 6.726], [6.487, 8.022, 6.27], [5.645, 2.652, 6.208], [4.118, 6.598, 9.701], [9.346, 2.083, 6.183], [3.34, 6.514, 8.3], [2.411, 8.58, 6.274], [6.914, 4.845, 7.467], [8.871, 6.044, 18.55], [8.411, 7.38, 8.006], [0.562, 9.198, 10.021], [7.385, 8.275, 11.462], [3.655, 4.152, 11.548], [0.404, 7.352, 8.403], [8.251, 6.157, 5.684], [1.647, 2.975, 7.481], [6.047, 0.08, 6.117], [3.773, 8.447, 12.105], [5.942, 1.275, 8.454], [7.741, 1.006, 13.821], [10.173, 9.781, 5.858], [5.172, 0.092, 9.251], [8.738, 3.546, 5.699], [6.046, 10.325, 10.568], [0.667, 8.96, 8.423], [5.098, 4.222, 12.305], [2.317, 7.77, 12.397], [1.873, -0.131, 14.539], [6.895, 2.371, 13.832], [1.651, 3.513, 20.836], [8.648, 3.507, 20.842], [-0.101, -0.628, 20.544], [-0.096, 6.097, 21.938], [5.186, 4.314, 16.824], [3.73, 5.561, 17.39], [6.902, 4.622, 20.557], [-0.231, 2.124, 18.181], [6.902, -0.627, 20.551], [5.153, 4.953, 22.368], [-0.117, 2.094, 20.353], [3.4, 0.844, 21.937], [-0.111, 3.827, 16.982], [1.649, -0.296, 22.354], [0.654, 1.046, 16.853], [5.148, 2.141, 22.322], [2.98, 0.134, 17.705], [1.659, 7.397, 22.3], [3.418, 7.346, 20.349], [-0.105, 0.845, 21.936], [8.696, 4.093, 14.657], [3.409, 6.099, 21.937], [6.722, 8.635, 16.686], [8.654, 7.394, 22.314], [9.201, 1.631, 13.36], [1.655, 4.957, 22.36], [1.642, 2.143, 22.303], [5.154, 8.758, 20.833], [-0.222, 7.469, 18.162], [8.65, -0.301, 22.362], [3.403, -0.627, 20.542], [5.159, 7.395, 22.312], [7.055, 1.89, 18.245], [6.971, 7.398, 18.279], [5.154, 3.508, 20.845], [7.668, 7.983, 14.033], [1.607, 9.848, 16.507], [1.759, 3.05, 18.69], [3.707, 1.788, 18.297], [5.145, -0.302, 22.36], [5.076, 8.19, 18.658], [8.855, 6.622, 16.066], [6.898, 0.845, 21.944], [3.195, 8.39, 16.501], [8.65, 8.758, 20.835], [2.968, 1.973, 13.734], [8.657, 4.951, 22.366], [3.408, 2.094, 20.356], [9.978, 6.432, 12.726], [3.406, 4.621, 20.552], [0.482, 7.869, 11.725], [1.334, 6.172, 17.795], [7.068, 3.151, 16.543], [5.465, 0.747, 17.97], [8.641, 2.142, 22.32], [6.896, 2.092, 20.359], [1.652, 8.763, 20.829], [8.546, 3.397, 18.718], [-0.1, 4.619, 20.551], [3.171, 7.368, 18.132], [1.522, 8.577, 18.675], [8.373, 8.831, 15.701], [8.689, 0.891, 18.105], [1.246, 0.982, 11.135], [6.582, 5.622, 17.468], [1.915, 4.371, 17.086], [5.297, 3.296, 18.693], [-0.102, 7.344, 20.352], [6.906, 6.099, 21.944], [8.561, 4.785, 17.07], [6.908, 7.343, 20.354], [-0.062, 9.545, 12.441], [7.0, 3.417, 14.943], [2.091, 4.308, 15.15], [5.822, 4.558, 14.883], [3.588, 3.012, 16.749], [9.522, 5.459, 11.587], [4.506, 0.151, 15.1], [0.684, 0.772, 13.103], [8.608, 8.572, 18.702], [8.639, 6.121, 14.136], [6.997, 3.78, 11.761], [4.872, 9.707, 16.768], [10.358, -0.143, 10.884], [5.676, 5.071, 13.445], [5.094, 7.813, 12.899], [-0.168, 8.772, 16.49]]}, "run_times": ["melt and quench of 2 cells with the learned potential PET-MAD, 64 runs (160 atoms): 2,148 to 7,943 s each on 4 vCPUs (AMD EPYC, Intel Xeon).", "r²SCAN relaxation, 126 runs (160 atoms): 101 to 791 s each on 16 vCPUs (AMD EPYC, Intel Xeon).", "HSE06 single point, 4 runs (160 atoms): 426 to 880 s each on 16 vCPUs (AMD EPYC, Intel Xeon)."]}